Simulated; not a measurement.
{"formula": "Y2Mo2O7", "space_group": "I4_1/a", "property": "Raman spectrum", "method": {"name": "harmonic modes at Γ, from force constants by displacements in r²SCAN+U", "program": "The DFT code, with our own scripts for the modes and their symmetries", "known_error": "In our tests on 11 magnets with a gap, ten of them with a U, half of 62 measured Raman lines were met within 1.2%, and nine in ten within 3.8%."}, "notes": ["Only a few kinds of bond are examined in naming a mode's motion, so it may also stretch others.", "Scattering by magnons is left out.", "The remaining notes are on the crystal's structure and ground state.", "The gap in r²SCAN+U may be too narrow, but a U on Mo or W can also open a gap in a crystal that is really a metal.", "r²SCAN+U can choose the wrong magnetic order, or give one to a crystal that really has none.", "With a U, an order of the d orbitals can distort a crystal far more than it really does."], "values": {"lines_allowed_by_symmetry": 15, "strongest_line_cm-1": null, "strongest_line_percent_of_area": null, "strongest_line_efficiency_1e-9_per_cm_per_sr": null, "total_efficiency_1e-9_per_cm_per_sr": null, "lines": [{"frequency_cm-1": 209, "symmetry": "Eg", "kinetic_energy_and_motion": "O 100%"}, {"frequency_cm-1": 244, "symmetry": "Ag", "kinetic_energy_and_motion": "O 100%"}, {"frequency_cm-1": 294, "symmetry": "Bg", "kinetic_energy_and_motion": "O 100%"}, {"frequency_cm-1": 322, "symmetry": "Eg", "kinetic_energy_and_motion": "O 100%"}, {"frequency_cm-1": 324, "symmetry": "Ag", "kinetic_energy_and_motion": "O 100%"}, {"frequency_cm-1": 362, "symmetry": "Bg", "kinetic_energy_and_motion": "O 100%"}, {"frequency_cm-1": 398, "symmetry": "Bg", "kinetic_energy_and_motion": "O 100%"}, {"frequency_cm-1": 401, "symmetry": "Eg", "kinetic_energy_and_motion": "O 100%"}, {"frequency_cm-1": 503, "symmetry": "Ag", "kinetic_energy_and_motion": "O 100%"}, {"frequency_cm-1": 539, "symmetry": "Eg", "kinetic_energy_and_motion": "O 100%"}, {"frequency_cm-1": 539, "symmetry": "Bg", "kinetic_energy_and_motion": "O 100%"}, {"frequency_cm-1": 576, "symmetry": "Eg", "kinetic_energy_and_motion": "O 100%; stretches Mo–O"}, {"frequency_cm-1": 610, "symmetry": "Ag", "kinetic_energy_and_motion": "O 100%; stretches Mo–O"}, {"frequency_cm-1": 738, "symmetry": "Bg", "kinetic_energy_and_motion": "O 100%; stretches Mo–O"}, {"frequency_cm-1": 741, "symmetry": "Eg", "kinetic_energy_and_motion": "O 100%; stretches Mo–O"}], "optical_modes_by_where_symmetry_allows_them": {"Raman": "4Ag + 5Bg + 6Eg", "infrared": "10Au + 11Eu", "neither Raman nor infrared": "10Bu"}}, "structure": {"origin_choice": 2, "cell": {"a": 7.288, "c": 10.278}, "sites": [["Y", "8c", 0, 0, 0], ["Mo", "8d", 0, 0, 0.5], ["O", "4a", 0, 0.25, 0.125], ["O", "8e", 0, 0.25, 0.4129], ["O", "16f", 0.2102, 0.0337, 0.6334]], "relaxed_in": "r²SCAN+U (U = 2.7 eV on Mo)", "starting_structure": "a measured one from the Crystallography Open Database"}, "ground_state": {"method": "r²SCAN+U", "program": "dft", "energy_above_hull_meV_per_atom": 0, "magnetic_order": "ferromagnetic"}, "notes_on_the_results": {"notes": ["The lines' areas aren't calculated. The DFT code gives a magnet's only in a GGA, and in PBEsol without a U this one has no gap, or almost none.", "A separate calculation of its harmonic spectrum, by frozen waves, found no imaginary mode at its own wavevectors.", "The remaining notes are on the crystal's structure and ground state.", "The crystal's relaxation began in space group Fd-3m with 22 atoms in the primitive cell, and didn't keep that symmetry.", "The gap depends on the magnetic order: on the k-points of the final runs in r²SCAN+U, an order with opposed spins at +9.6 meV per Mo has a gap about 0.3 eV wider than the given order's."]}, "run_times": {"this_property": ["r²SCAN+U finite-difference Γ-point phonons with their ground state (22 atoms, 75 k-points, spin-polarised): 12 min on 16 vCPUs (AMD EPYC).", "PBEsol single point (22 atoms, 4×4×4 k-mesh, spin-polarised): 14 s on 4 vCPUs (AMD EPYC).", "Together these used 3.2 vCPU-hours."]}}